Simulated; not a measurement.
{"material": "amorphous SiO₂/largely crystalline HfO₂ with an oxide layer of 75% B and 25% Ba", "family": "dipole layers between amorphous silica and largely crystalline hafnia", "design": {"dopant": "B", "codopant": "Ba", "share": 25}, "added_cations_1e14_per_cm2": {"B": 5.44, "Ba": 1.81}, "method": "Learned potentials made this structure. NEP89 quenched the two films, and PET-MAD relaxed them, and then, with every mass set to 25 u, melted the middle of the stack at 5000 K, held it at 3200 K for 4.5 ps, cooled it to 1400 K in 9 ps and then to 100 K, and relaxed it. r²SCAN at 500 eV (PAW, Γ point, dipole correction) then relaxed it for up to 12 steps, towards 0.12 eV/Å. Atoms tagged 0 stayed where the potentials put them, and those tagged 2 moved as one body. The undoped stacks' and crystalline oxides' values were calculated beforehand in the DFT code, with the same PAW files. A threshold shift is the vacuum step of a blank, which is the same stack with a layer of HfO₂, less this stack's.", "check_against_measurements": "This method missed its check: for six elements, differences between mean shifts were 0.32 V off, where 0.25 was allowed and predicting no change gives 0.44. That supports a large change's direction, and not its size. The other quantities are unchecked. No measured shift was compared for B. No measured shift was compared for Ba.", "limits": "There is no silicon channel, gate metal or fixed charge, and the layer was put at the interface by hand. The potentials have no explicit long-range electrostatics. PET-MAD's energies favour large dipoles more than r²SCAN's do, so it probably exaggerates differences between layers. The slab's free faces can set its gap. The melt's height is fixed by an assumed volume for each oxide, which the added thickness mostly repeats.", "note": "This is one small glass. Its step scatters from glass to glass by 0.6 to 1.2 V, depending on the layer, so only the mean of many is a prediction. A state's shares are as the DFT code divides it among the atoms, and another division would give other shares.", "zero_of_the_shifts": "The blank only adds HfO₂ to HfO₂, which should shift nothing, yet its vacuum step lies 0.26 ± 0.05 V from that of the stack with no layer, for an unknown cause. So the zero of these shifts is unsure by about that much, and those from the blank were mostly more negative than the measured ones.", "threshold_shift_of_all_cells_V": {"mean": -0.662, "standard_error": 0.083, "cells": 128, "mean_from_the_stack_with_no_layer": -0.397}, "r2SCAN": {"vacuum_step_hafnia_less_silica_eV": 0.257, "slab_gap_eV": 3.745, "highest_filled_state_shares": {"O": 0.95, "Si": 0.0, "Hf": 0.05, "B": 0.0, "Ba": 0.0}, "lowest_empty_state_shares": {"O": 0.72, "Si": 0.26, "Hf": 0.0, "B": 0.01, "Ba": 0.01}, "threshold_shift_V": -1.255, "largest_force_left_eV_per_angstrom": 0.12, "dopants": {"B": {"effective_coordination_number": 2.9, "oxygen_bond_angstrom": 1.37, "share_of_its_oxygens_on_Si": 0.14, "share_of_its_oxygens_on_Hf": 0.5}, "Ba": {"effective_coordination_number": 4.74, "oxygen_bond_angstrom": 2.695, "share_of_its_oxygens_on_Si": 0.0, "share_of_its_oxygens_on_Hf": 0.7}}, "Si_O_Si_bridges": 47, "oxygens_on_one_Si": 2, "O_O_bonds": 0}, "structure_from_the_learned_potentials": {"cell_angstrom": [10.5, 10.5, 29.0], "elements": "O O Si Si Si Si O Si O O O Si O O O O O O O O Si Si Si Si O O O O O O O Si O O O O O O Si O Si O O O Si Si Si Si O O Si Si Si O O O Si O O O O O O Si Si Si O O O O O O Hf O O O Hf O Hf O O Hf Hf O Hf O O O O Hf O Hf Hf O O O O O O O O O O O O O O O O Hf O O Hf Hf O Hf O O O O Hf Hf Hf O Hf Hf Hf Hf O O O O O O Hf O O O O Hf Hf O O Hf O O B O O O B O Ba B O O O O B O B Ba B", "tags": "0100001111100111010100100100001000100110110110111110111110110001001100001121112222212221222111221122212121111112122221121212122112112221121121211111111111111111111", "positions_angstrom": [[1.488, 1.186, 6.968], [3.57, 1.524, 9.786], [5.208, 3.607, 6.312], [2.001, 6.512, 8.533], [0.108, 1.765, 7.662], [2.524, 10.424, 6.742], [0.269, 3.932, 11.039], [8.116, 1.16, 11.839], [3.441, 3.452, 11.619], [3.784, 0.864, 12.294], [6.978, 2.28, 12.13], [10.142, 4.735, 7.962], [2.964, 9.984, 8.261], [9.819, 8.998, 10.364], [4.811, 9.813, 10.35], [8.13, 10.463, 12.939], [0.076, 7.246, 5.168], [9.279, 8.108, 12.816], [6.92, 10.474, 6.18], [6.926, 8.158, 13.802], [5.449, 0.636, 6.514], [6.545, 5.991, 6.453], [4.225, 4.86, 11.547], [3.738, 6.014, 6.177], [5.057, 3.62, 7.928], [6.575, 3.781, 9.984], [7.717, 6.801, 5.697], [5.443, 2.107, 5.835], [2.614, 6.814, 5.344], [1.752, 9.341, 5.81], [2.371, 7.171, 9.947], [5.653, 4.68, 8.991], [9.348, 0.839, 7.153], [1.266, 7.563, 7.536], [7.405, 8.662, 11.09], [9.539, 5.99, 7.142], [3.376, 6.123, 7.762], [3.373, 8.644, 12.041], [9.482, 4.872, 10.718], [9.103, 8.836, 6.283], [4.348, 9.891, 11.901], [0.131, 1.812, 9.304], [10.342, 3.314, 7.182], [9.569, 1.846, 11.88], [6.869, 3.81, 11.573], [9.23, 7.217, 6.097], [3.1, 1.929, 11.273], [7.866, 8.857, 12.675], [4.555, 5.302, 10.019], [9.103, 4.488, 9.19], [0.227, 2.318, 10.85], [4.172, 0.146, 9.139], [2.568, 7.348, 11.542], [8.281, 4.567, 11.762], [9.809, 6.432, 10.758], [1.11, 7.675, 12.111], [10.143, 7.822, 11.486], [7.96, 9.428, 8.377], [1.541, 1.675, 11.487], [7.988, 0.548, 10.349], [6.523, 4.466, 5.886], [3.907, 4.44, 5.749], [3.986, 0.092, 5.994], [8.284, 9.496, 9.959], [1.427, 7.761, 5.92], [8.323, 10.082, 6.951], [5.644, 4.588, 12.318], [3.309, 6.038, 12.167], [5.176, 6.732, 5.986], [1.083, 5.178, 8.573], [6.45, 5.825, 8.104], [5.37, 0.556, 8.134], [7.537, 1.686, 19.761], [9.27, 3.964, 16.238], [7.536, 4.228, 22.01], [1.979, 7.175, 15.756], [4.122, 6.923, 19.751], [9.315, 5.563, 20.117], [7.537, 8.009, 23.388], [0.541, 6.763, 21.807], [4.036, 4.234, 22.019], [5.787, 5.345, 22.293], [4.035, 8.012, 23.394], [9.224, 0.352, 20.174], [5.787, 0.101, 22.301], [0.536, 4.233, 22.019], [9.286, 1.464, 23.781], [0.557, 4.227, 14.736], [2.285, 1.468, 23.789], [4.036, 2.764, 23.412], [5.786, 1.466, 23.779], [9.223, 4.324, 18.258], [7.575, 7.036, 19.673], [2.279, 0.508, 20.138], [2.286, 9.161, 23.825], [2.286, 3.913, 23.832], [4.164, 5.58, 18.256], [9.706, 6.13, 15.302], [9.283, 3.909, 23.83], [0.539, 9.487, 22.009], [4.029, 1.515, 21.826], [2.201, 5.821, 19.956], [2.285, 6.718, 23.772], [2.442, 4.815, 16.141], [7.535, 1.511, 21.824], [9.19, 2.876, 19.708], [7.302, 2.93, 17.859], [5.809, 5.528, 20.205], [4.555, 0.516, 17.896], [5.774, 4.314, 18.584], [5.822, 0.281, 20.139], [4.024, 6.763, 21.808], [9.395, 9.607, 18.432], [0.538, 8.011, 23.393], [5.788, 9.156, 23.82], [2.286, 0.106, 22.306], [7.536, 9.483, 22.002], [0.601, 8.362, 18.317], [0.015, 5.957, 17.892], [4.035, 9.488, 22.009], [5.547, 9.339, 18.486], [0.536, 2.764, 23.413], [4.039, 1.55, 19.588], [9.288, 6.714, 23.761], [0.623, 1.779, 19.626], [9.286, 5.344, 22.293], [2.286, 5.351, 22.297], [0.346, 6.92, 19.691], [4.688, 8.437, 14.671], [5.789, 3.91, 23.831], [4.122, 3.095, 17.942], [5.378, 8.097, 16.87], [5.784, 6.716, 23.759], [0.538, 1.516, 21.826], [7.536, 2.762, 23.409], [9.286, 8.142, 20.028], [0.126, 0.742, 18.023], [9.285, 9.154, 23.818], [3.703, 8.564, 18.9], [0.142, 7.476, 16.44], [9.288, 0.1, 22.302], [5.539, 9.781, 12.965], [7.535, 6.757, 21.805], [2.499, 4.281, 18.401], [7.711, 0.651, 17.948], [9.679, 9.192, 16.347], [5.702, 8.745, 13.87], [4.194, 6.357, 15.689], [2.155, 2.568, 15.329], [5.783, 2.836, 19.94], [9.967, 4.811, 15.423], [7.472, 5.507, 18.241], [4.502, 1.528, 15.565], [4.773, 7.616, 15.814], [7.561, 8.593, 18.323], [0.667, 3.429, 18.203], [7.157, 1.624, 15.801], [2.47, 2.962, 19.874], [2.858, 6.16, 15.824], [5.844, 8.002, 20.043], [1.714, 3.811, 15.357], [10.07, 1.313, 15.544], [7.369, 1.718, 17.086]]}, "structure_after_r2SCAN": {"cell_angstrom": [10.5, 10.5, 29.0], "elements": "O O Si Si Si Si O Si O O O Si O O O O O O O O Si Si Si Si O O O O O O O Si O O O O O O Si O Si O O O Si Si Si Si O O Si Si Si O O O Si O O O O O O Si Si Si O O O O O O Hf O O O Hf O Hf O O Hf Hf O Hf O O O O Hf O Hf Hf O O O O O O O O O O O O O O O O Hf O O Hf Hf O Hf O O O O Hf Hf Hf O Hf Hf Hf Hf O O O O O O Hf O O O O Hf Hf O O Hf O O B O O O B O Ba B O O O O B O B Ba B", "tags": "0100001111100111010100100100001000100110110110111110111110110001001100001121112222212221222111221122212121111112122221121212122112112221121121211111111111111111111", "positions_angstrom": [[1.488, 1.186, 6.968], [3.591, 1.533, 9.781], [5.208, 3.607, 6.312], [2.001, 6.512, 8.533], [0.108, 1.765, 7.662], [2.524, 10.424, 6.742], [0.227, 3.863, 11.039], [8.07, 1.102, 11.842], [3.427, 3.476, 11.603], [3.842, 0.884, 12.287], [6.981, 2.269, 12.121], [10.142, 4.735, 7.962], [2.964, 9.984, 8.261], [9.777, 8.962, 10.376], [4.786, 9.798, 10.362], [7.955, 10.372, 12.901], [0.076, 7.246, 5.168], [9.195, 8.06, 12.787], [6.92, 10.474, 6.18], [6.824, 7.927, 13.653], [5.449, 0.636, 6.514], [6.545, 5.991, 6.453], [4.225, 4.878, 11.54], [3.738, 6.014, 6.177], [5.057, 3.62, 7.928], [6.57, 3.779, 9.983], [7.717, 6.801, 5.697], [5.443, 2.107, 5.835], [2.614, 6.814, 5.344], [1.752, 9.341, 5.81], [2.323, 7.167, 9.947], [5.653, 4.68, 8.991], [9.348, 0.839, 7.153], [1.266, 7.563, 7.536], [7.339, 8.59, 11.028], [9.539, 5.99, 7.142], [3.376, 6.123, 7.762], [3.124, 8.756, 11.948], [9.463, 4.825, 10.707], [9.103, 8.836, 6.283], [4.263, 9.866, 11.903], [0.13, 1.776, 9.297], [10.342, 3.314, 7.182], [9.563, 1.702, 11.854], [6.859, 3.799, 11.579], [9.23, 7.217, 6.097], [3.125, 1.938, 11.275], [7.755, 8.76, 12.628], [4.546, 5.301, 10.001], [9.096, 4.457, 9.169], [0.218, 2.248, 10.863], [4.172, 0.146, 9.139], [2.492, 7.34, 11.546], [8.272, 4.545, 11.758], [9.761, 6.393, 10.701], [1.02, 7.524, 12.138], [10.08, 7.76, 11.48], [7.96, 9.428, 8.377], [1.566, 1.648, 11.47], [7.914, 0.506, 10.346], [6.523, 4.466, 5.886], [3.907, 4.44, 5.749], [3.986, 0.092, 5.994], [8.247, 9.465, 9.961], [1.427, 7.761, 5.92], [8.323, 10.082, 6.951], [5.644, 4.609, 12.298], [3.333, 6.086, 12.139], [5.176, 6.732, 5.986], [1.083, 5.178, 8.573], [6.45, 5.825, 8.104], [5.37, 0.556, 8.134], [7.461, 0.828, 19.811], [9.197, 3.173, 16.267], [7.461, 3.36, 22.05], [1.866, 6.432, 15.749], [4.04, 6.04, 19.78], [9.252, 4.704, 20.147], [7.462, 7.141, 23.429], [0.466, 5.894, 21.848], [3.961, 3.365, 22.06], [5.712, 4.476, 22.333], [3.959, 7.144, 23.435], [9.135, -0.504, 20.215], [5.712, -0.768, 22.342], [0.461, 3.364, 22.059], [9.211, 0.595, 23.822], [0.488, 3.499, 14.768], [2.21, 0.6, 23.829], [3.961, 1.896, 23.453], [5.711, 0.597, 23.819], [9.155, 3.491, 18.312], [7.483, 6.191, 19.721], [2.212, -0.341, 20.184], [2.211, 8.292, 23.866], [2.211, 3.044, 23.872], [4.11, 4.729, 18.258], [9.591, 5.354, 15.333], [9.208, 3.04, 23.871], [0.464, 8.618, 22.049], [3.954, 0.646, 21.866], [2.122, 4.96, 19.974], [2.21, 5.849, 23.813], [2.427, 4.088, 16.111], [7.46, 0.642, 21.864], [9.117, 2.027, 19.742], [7.224, 2.094, 17.895], [5.724, 4.673, 20.239], [4.429, -0.331, 17.995], [5.706, 3.458, 18.626], [5.763, -0.58, 20.161], [3.949, 5.894, 21.849], [9.298, 8.758, 18.491], [0.463, 7.142, 23.434], [5.713, 8.288, 23.861], [2.211, -0.762, 22.347], [7.461, 8.615, 22.043], [0.515, 7.524, 18.374], [-0.039, 5.114, 17.921], [3.96, 8.619, 22.05], [5.436, 8.476, 18.484], [0.461, 1.895, 23.454], [3.96, 0.715, 19.662], [9.212, 5.845, 23.801], [0.559, 0.937, 19.684], [9.211, 4.476, 22.333], [2.211, 4.482, 22.338], [0.267, 6.068, 19.737], [4.547, 7.744, 14.424], [5.714, 3.042, 23.872], [4.04, 2.245, 17.989], [5.279, 7.598, 16.635], [5.709, 5.848, 23.8], [0.463, 0.647, 21.867], [7.461, 1.893, 23.45], [9.196, 7.283, 20.065], [0.094, -0.127, 18.104], [9.21, 8.285, 23.859], [3.631, 7.626, 18.817], [0.046, 6.673, 16.497], [9.213, -0.768, 22.342], [5.304, 9.532, 13.068], [7.46, 5.888, 21.846], [2.418, 3.438, 18.424], [7.69, -0.166, 17.962], [9.604, 8.389, 16.404], [5.536, 8.344, 13.766], [4.106, 5.73, 15.62], [2.035, 1.822, 15.431], [5.717, 1.992, 19.992], [9.875, 4.04, 15.456], [7.398, 4.664, 18.29], [4.34, 0.673, 15.728], [4.663, 7.006, 15.637], [7.463, 7.731, 18.344], [0.593, 2.565, 18.212], [6.935, 0.793, 15.865], [2.385, 2.138, 19.911], [2.785, 5.452, 15.806], [5.742, 7.148, 20.051], [1.646, 3.087, 15.394], [10.062, 0.572, 15.739], [7.254, 0.885, 17.128]]}, "run_times": ["melt and quench of 2 cells with the learned potential PET-MAD, 64 runs (163 atoms): 2,264 to 5,945 s each on 4 vCPUs (AMD EPYC, Intel Xeon).", "r²SCAN relaxation, 128 runs (163 atoms): 100 to 1,123 s each on 16 vCPUs (AMD EPYC, Intel Xeon).", "HSE06 single point, 4 runs (163 atoms): 363 to 443 s each on 16 vCPUs (AMD EPYC)."]}